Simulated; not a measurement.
{"formula": "CsCoCl3", "space_group": "P6_3/mmc", "property": "effective masses", "method": {"name": "r²SCAN+U+rVV10 without spin–orbit coupling or phonons, as the bare bands' conductivity masses, averaged over each edge's carriers at 300 K", "program": "The DFT code and BoltzTraP2 26.3.1"}, "notes": ["A carrier's mass is the harmonic mean over directions.", "The distance to the next band is the least at one k-point, among the states within 0.1 eV of the edge.", "The masses are averaged over magnetic domains.", "Spin–orbit coupling splits a degenerate valence top, and can make the holes' density-of-states mass lighter.", "The moments are held in their order, which a real crystal may have lost at 300 K. Another order, even of nearly the same energy, can halve or double a heavy mass.", "Values are capped at 50 mₑ. A heavier mass is only rough, and the interpolation's noise can make it far too light.", "These masses can depend strongly on the U, and with the same U two codes differed by a quarter in one of our tests. Real carriers in such a crystal may hop as small polarons, which are left out.", "The remaining notes are on the crystal's structure and ground state.", "In our tests on five chlorides and bromides, the gap in r²SCAN with a U was up to 1.5 eV too narrow.", "r²SCAN+U+rVV10 can choose the wrong magnetic order, or give one to a crystal that really has none."], "caution": "Some of these results are doubtful; see the notes after them.", "values": {"electron_mass_mₑ": 47, "electron_masses_by_direction_mₑ": {"in the ab plane": 36, "along c": "over 50"}, "electron_density_of_states_mass_mₑ": 17, "effective_density_of_conduction_states_at_300_K_per_cm3": 1.8e+21, "distance_to_the_next_conduction_band_of_its_spin_eV": 0.0, "hole_mass_mₑ": 3.2, "hole_masses_by_direction_mₑ": {"in the ab plane": 4.0, "along c": 2.2}, "hole_density_of_states_mass_mₑ": 5.5, "effective_density_of_valence_states_at_300_K_per_cm3": 3.2e+20, "distance_to_the_next_valence_band_of_its_spin_eV": 0.0}, "structure": {"cell": {"a": 7.157, "c": 5.947}, "sites": [["Cs", "2c", "1/3", "2/3", 0.25], ["Co", "2a", 0, 0, 0], ["Cl", "6h", 0.8424, 0.6848, 0.25]], "relaxed_in": "r²SCAN+U+rVV10 (U = 2.3 eV on Co)", "starting_structure": "a measured one from the Crystallography Open Database"}, "ground_state": {"method": "r²SCAN+U+rVV10", "program": "dft", "energy_above_hull_meV_per_atom": 0, "magnetic_order": "antiferromagnetic"}, "notes_on_the_results": {"notes": ["Electrons: 35.8 mₑ in the ab plane and 130 along c, with a harmonic mean of 47.1. Their density-of-states mass, with all bands and valleys, is 17.1 mₑ. At the edge's own wavevector, the next band of its spin lies 0.04 eV higher. Among the states within 0.1 eV of the edge, that vertical distance falls to zero.", "Two bands of one spin meet at the valence top.", "The magnetic cell is twice as large as the crystal's primitive cell. That folds the bands, so the next band can be the same one, brought from another wavevector."], "on_the_method": {"known_error": "We have no test on magnets or on bands as narrow as its electrons' and holes', whose masses depend strongly on the functional and the U, and whose real carriers often hop as small polarons."}}, "run_times": {"this_property": ["r²SCAN+U+rVV10 single point with band energies, 5 runs (20 atoms, 126 k-points, spin-polarised): from 33 s (bands at 28 k-points) to 2.0 min (bands at 320 k-points) on 16 vCPUs (AMD EPYC), summing to 5.6 min.", "BoltzTraP2, band interpolation and Boltzmann transport (20 atoms, 16 bands, 253 irreducible k-points): 3 s on 4 vCPUs (AMD EPYC).", "Together these used 89 vCPU-minutes."]}}